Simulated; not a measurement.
{"formula": "SrLu2O4", "space_group": "Pnma", "property": "point defect", "of": {"defect": "Sr on Lu's site", "site": ["Lu", "4c", 0.0739, 0.25, 0.3883]}, "method": {"name": "r²SCAN supercell at one k-point, searched from several starting structures in PBEsol, corrected for its size, and set against HSE06's band edges", "program": "VASP 6.6.1, with our DFT code for the band edges and the permittivity, and pydefect 0.10.1 for the correction"}, "notes": ["Only the nearest neighbours are listed, so longer bonds may be left out.", "The remaining notes are on the crystal's structure and ground state.", "The gap in r²SCAN is typically 20 to 30% too narrow, by our tests."], "caution": "Some of these results are doubtful; see the notes after them.", "values": {"stable_charges": null, "transition_levels": null, "formation_energy_with_fermi_level_at_valence_band_top_eV": null, "formation_energy_with_fermi_level_in_mid_gap_eV": null}, "structure": {"cell": {"a": 9.965, "b": 3.331, "c": 11.73}, "sites": [["Sr", "4c", 0.2462, 0.25, 0.1508], ["Lu", "4c", 0.0739, 0.25, 0.3883], ["Lu", "4c", 0.0786, 0.25, 0.8912], ["O", "4c", 0.0757, 0.25, 0.5762], ["O", "4c", 0.2902, 0.25, 0.8306], ["O", "4c", 0.3776, 0.25, 0.521], ["O", "4c", 0.4816, 0.25, 0.2832]], "relaxed_in": "r²SCAN", "starting_structure": "a calculated one from the Open Quantum Materials Database"}, "ground_state": {"method": "r²SCAN", "program": "our DFT code", "energy_above_hull_meV_per_atom": 0, "magnetic_order": "none"}, "notes_on_the_results": {"notes": ["Charges from +1 to −1 were calculated, in a supercell of 84 atoms whose images lie 10.0 Å apart. There, at one mean-value k-point, away from Γ, VASP relaxed ten defect structures with PBEsol, and then, with r²SCAN, the best at each charge that the defect held. A relaxation stops, often at its first step in the second functional, once it is predicted to gain under 4 meV more in the first or 8 meV in the second, and that gain is counted. One that runs out of steps may have up to 50 meV left. The size correction (after Kumagai and Oba) uses a static permittivity of 15.9 to 17.7 by axis. Of two sites it is on the one that is lowest at a charge of −1, by 0.37 eV in PBEsol. Its other charges were started only there, and on another site its levels may differ.", "The band edges are HSE06's, by our DFT code, 5.3 eV apart. Aligned by the mean electrostatic potential, HSE06's valence-band top lies 0.94 eV below r²SCAN's, and its conduction-band bottom 0.30 eV above r²SCAN's, whose gap is 4.06 eV with the supercell's settings. Unless it is said below, a deep level stays put while those edges move, so its depth changes by that edge's shift.", "The defect's levels aren't settled, since r²SCAN puts Lu's 4f levels so high that they make much of the valence-band top, and would take a hole that belongs elsewhere.", "What follows is what came out all the same, and none of it is settled. As the Fermi level rises through the gap, the defect's charge goes from 0 to −1. (0/−1) lies 0.75 eV above the valence-band top and 4.55 eV below the conduction-band bottom: its hole traps itself on a single O (one with 2 Lu and 3 Sr neighbours). That comes from the closed shell's own orbital, counted from the band edge, which avoids the self-interaction that spreads such a carrier. This level moves with that edge, so HSE06's shift is no part of its depth.", "At a charge of −1, it has 6 O at 2.38 to 2.51 Å, where Lu had 6 O at 2.21 to 2.27 Å. At a charge of 0 the defect has the trapped hole. 60% of its orbital is on one O, with 16% in all on two more O nearby. The first O's 2 bonds to Lu, of 2.23 Å, lengthen by 0.09 Å, and its 3 bonds to Sr, of 2.38 to 2.55 Å, lengthen by between 0.03 and 0.07 Å.", "At a charge of +1 it can rearrange, but the best such structure that was found misses being stable by 0.57 eV where it comes nearest: it has 6 O at 2.30 to 2.60 Å, where Lu had 6 O at 2.21 to 2.27 Å, and lies 0.5 Å off the site, and one O atom has moved 0.8 Å off its site, and two O have formed a bond of 1.56 Å.", "Formation energy, not settled: −0.28 eV with the Fermi level in mid-gap (1.62 eV at the valence-band top and −2.93 eV at the conduction-band bottom), under the conditions of growth that favour the defect most, with chemical potentials, counted from the elements at 0 K, of −4.85 eV for Sr and −8.09 eV for Lu, in equilibrium with O₂ gas at 1000 K and 1 bar and solid SrO from the Materials Project. Under the conditions that favour it least, it costs 2.79 eV more. Where the energy is below zero, the defect would form until it had moved the Fermi level.", "At a charge of 0 the defect can capture an electron from the conduction-band bottom, which frees 4.55 eV. Its luminescence isn't settled, since its levels aren't, so these numbers are only for information. The atoms then move, by 2.3 amu^½ Å in mass-weighted distance, and give 0.81 eV to phonons, so the emission peaks at 3.74 eV. Of that relaxation, 0.32 eV is the correction for the cell's size, mostly for the ions' polarisation beyond it. The motion and its forces are only those within the cell. By the forces that set off that motion, the phonons' mean energy is 50 meV, and so the Huang–Rhys factor is 16. That makes the band 0.48 eV wide at half its height in the cold, and 0.55 eV at 300 K. The two states' parabolas cross 4.3 eV up, which is the classical barrier to capture without light. Any error in HSE06's gap passes into these energies.", "The remaining notes are on the crystal's structure and ground state.", "Learned potentials relaxed some other structures of this formula and put them higher, and DFT didn't calculate them, so one may still be lower."], "on_the_method": {"known_error": "This sort of defect wasn't checked systematically, but donors' levels deeper than 0.1 eV were 0.4 eV from measured ones on average, and anion vacancies' 0.6 eV; formation energies were 0.5 eV off for Schottky and Frenkel pairs, nearly all in halides, and a like calculation of neutral oxygen vacancies was 0.8 eV off."}}, "run_times": {"this_property": ["Our DFT code, r²SCAN single point (28 atoms, 24 k-points): 17 s on 4 vCPUs (AMD EPYC).", "Our DFT code, HSE06 single point (28 atoms, 12 k-points): 86 s on 16 vCPUs (AMD EPYC).", "Our DFT code, r²SCAN single point with band energies (28 atoms, 48 k-points, bands at 4 k-points): 30 s on 4 vCPUs (AMD EPYC).", "Our DFT code, r²SCAN DFPT Γ-point phonons, permittivity and Born charges with their ground state (28 atoms, 24 k-points, further k-points of its own for the field's response): 2.2 min on 16 vCPUs (AMD EPYC).", "pydefect, finite-size charge corrections, 18 runs: 2 to 5 s each on 4 vCPUs, summing to 48 s.", "Its runs, timed or not, include those on the perfect crystal, and any on an element, but not those behind its hull of competing phases."]}}